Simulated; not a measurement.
{"material": "amorphous As₂₉Se₄₄Te₂₇", "family": "infrared chalcogenide glasses", "design": {"base": "Se", "second": "As", "second_percent": 29, "third": "Te", "third_percent": 27, "fourth": null, "fourth_percent": 0}, "nominal_atomic_percent": {"As": 29.0, "Se": 44.0, "Te": 27.0}, "method": "One cell of this glass, which learned potentials quenched from the melt and DFT then relaxed. One cell's values scatter about the glass's. The melts were cooled under a load, which was chosen to bring six trial glasses near their measured densities. So fast a quench leaves more disorder than a real glass has, and the composition may really crystallise or unmix. VASP then calculated the cells in r²SCAN+rVV10 at one k-point, without spin. A cell counts as relaxed if no force is over 0.15 eV/Å. A learned potential proposes how the ions follow a strain or a field, and directions in which it slides are pinned. That can leave one cell's modulus a fifth too high. The moduli are Voigt's averages, an upper bound. Neighbours are counted within 0.4 Å of the sum of their covalent radii but not across four-membered rings, and their means are over the atoms. The mean bond length averages each kind of bond's median. The formation energy is from the elements' crystals and molecules, whose runs had their own cutoff and k-meshes, with no correction. The electrons' responses are plain r²SCAN's. The spectrum is of independent electrons on a finer mesh, with the empty bands raised by HSE06's shift. Tauc's line is fitted where α is 100,000 to 400,000 per cm. The index is at 1550 nm, from that spectrum alone. The index leaves out the defects' absorption, below the Tauc gap or under 0.25 eV in r²SCAN. A nearly gapless cell's index can be a fifth from the others'.", "check_against_measurements": {"summary": "Against measurements on chalcogenide films and glasses, this method's mean error, and its root-mean-square error in a change, were: density 3% low and 4% (32 cases, and 1 with no value); Young's modulus 14% low and 20% (32 cases); index 7% high and 11% (18 cases); dielectric constant κ 4% high and 24% (8 cases, and 2 with no value); Tauc gap 22% low and 29% (27 cases). Over amorphous materials of all sorts, they were 1% high and 2% for 50 bond lengths, and 1% high and 13% for 53 coordination numbers. Between like materials the Tauc gap did no better than predicting no change. There were too few cases to judge dielectric constant κ. No formation energy or thermal conductivity was compared.", "properties": {"density": {"bar": "met", "least_change_taken_as_resolved": "10%"}, "Young's modulus": {"bar": "missed, with an error in a change of 20%, against a bar of 13% and 44% for predicting no change", "least_change_taken_as_resolved": "22%"}, "refractive index": {"bar": "missed, with an error in a change of 11%, against a bar of 3.5% and 22% for predicting no change", "least_change_taken_as_resolved": "13%"}, "mean bond length": {"bar": "missed, with an error in a change of 2.7% among films, against a bar of 2% and 22% for predicting no change", "least_change_taken_as_resolved": "4%"}, "mean coordination number": {"bar": "missed, with an error in a change of 13% (15% among films), against a bar of 10% and 69% for predicting no change", "least_change_taken_as_resolved": "17%"}}, "failed": {"Tauc gap, between like materials": "an error in a change of 29%, against a bar of 9% and 24% for predicting no change"}}, "atoms_in_the_cell": {"As": 28, "Se": 43, "Te": 26}, "density_g_per_cm3": 4.816, "youngs_modulus_gpa": 15.622, "mean_coordination": 2.309, "mean_bond_length_angstrom": 2.52, "formation_energy_ev_per_atom": 0.021, "static_dielectric_constant": 15.884, "refractive_index": 3.329, "tauc_gap_ev": 1.053, "bulk_modulus_gpa": 13.018, "shear_modulus_gpa": 6.008, "electronic_dielectric_constant": 10.833, "hse06_gap_between_levels_at_gamma_ev": 0.946, "failures": [], "structure_from_the_learned_potential": {"cubic_cell_side_angstrom": 14.456, "positions_angstrom": {"As": [[4.188, 7.305, 6.898], [13.113, 7.861, 1.753], [2.309, 2.959, 8.88], [4.616, 10.413, 14.428], [6.774, 7.571, 10.036], [10.37, 1.221, 1.953], [11.87, 6.184, 10.237], [9.58, 6.914, 2.173], [13.71, 4.398, 4.134], [6.125, 5.834, 1.515], [1.945, 11.449, 1.92], [11.119, 2.622, 12.968], [4.218, 6.287, 12.242], [11.533, 12.786, 12.011], [8.42, 12.414, 10.58], [4.804, 8.99, 2.023], [10.719, 9.507, 10.792], [1.505, 4.363, 0.537], [13.697, 3.252, 0.376], [1.121, 11.824, 5.594], [11.987, 10.302, 7.503], [0.528, 6.73, 12.153], [0.503, 2.747, 11.654], [6.958, 2.675, 1.756], [9.61, 1.469, 10.303], [13.254, 13.407, 7.799], [2.637, 5.131, 4.799], [13.012, 6.736, 6.871]], "Se": [[2.733, 9.488, 3.11], [8.466, 11.437, 7.259], [9.819, 2.497, 8.122], [5.213, 1.037, 1.832], [7.058, 9.554, 6.986], [4.308, 6.795, 4.475], [4.003, 12.388, 1.12], [11.074, 7.74, 0.504], [12.026, 12.271, 6.056], [8.395, 10.056, 11.123], [2.519, 5.546, 7.181], [5.96, 7.958, 12.277], [11.395, 13.875, 0.639], [8.474, 1.335, 0.443], [11.716, 10.474, 12.74], [10.192, 7.271, 11.579], [13.804, 11.26, 8.858], [1.972, 13.097, 3.714], [2.469, 3.357, 13.032], [9.58, 14.207, 3.709], [6.96, 10.917, 14.27], [1.68, 2.585, 2.229], [0.81, 6.287, 3.795], [13.668, 7.814, 10.39], [12.527, 4.511, 2.047], [0.925, 13.888, 6.766], [11.958, 1.552, 10.982], [4.141, 6.986, 0.745], [13.128, 8.957, 5.897], [0.645, 4.458, 9.956], [7.818, 7.359, 0.61], [9.268, 13.348, 12.68], [2.529, 7.907, 11.538], [6.101, 4.078, 14.348], [13.121, 10.194, 2.499], [1.104, 2.739, 6.774], [10.659, 12.568, 9.719], [1.521, 1.107, 10.234], [3.119, 11.102, 6.801], [10.971, 6.959, 8.128], [4.709, 1.059, 8.269], [11.908, 5.84, 4.892], [12.515, 4.586, 13.183]], "Te": [[7.805, 4.068, 8.737], [12.168, 1.455, 5.365], [6.218, 3.738, 6.427], [13.078, 2.85, 7.549], [6.829, 11.253, 4.024], [7.694, 5.442, 4.812], [5.486, 9.622, 8.991], [5.446, 13.373, 5.176], [2.257, 11.89, 10.39], [5.026, 5.574, 9.731], [0.939, 0.006, 13.839], [10.641, 10.901, 2.325], [8.968, 3.615, 11.786], [13.817, 13.957, 1.549], [9.868, 3.48, 4.838], [7.675, 12.528, 1.71], [4.677, 0.21, 12.518], [0.886, 11.806, 12.755], [7.92, 1.442, 4.849], [5.855, 1.71, 10.411], [9.467, 8.989, 3.912], [2.081, 8.776, 7.166], [3.953, 2.693, 3.363], [4.858, 12.222, 11.38], [0.427, 8.362, 14.289], [6.683, 13.308, 7.73]]}}, "structure_relaxed_by_dft": {"cubic_cell_side_angstrom": 14.483, "positions_angstrom": {"As": [[4.2, 7.448, 6.686], [13.184, 7.819, 1.833], [2.544, 2.787, 8.881], [4.609, 10.453, 14.452], [6.643, 7.797, 10.015], [10.401, 0.945, 2.26], [11.846, 6.272, 10.406], [9.744, 6.616, 1.817], [13.979, 4.48, 4.161], [6.31, 5.924, 1.377], [1.932, 11.597, 1.805], [11.179, 2.23, 13.017], [4.233, 6.3, 12.293], [11.352, 12.86, 12.327], [8.507, 12.515, 10.519], [4.771, 9.125, 2.088], [10.683, 9.589, 11.018], [1.583, 4.296, 0.439], [13.784, 3.19, 0.405], [0.989, 11.967, 5.377], [11.999, 10.431, 7.741], [0.377, 6.706, 12.302], [0.326, 2.742, 11.549], [6.924, 2.767, 1.909], [9.746, 1.626, 9.931], [13.303, 13.525, 7.913], [2.804, 5.012, 4.793], [13.069, 6.931, 6.979]], "Se": [[2.61, 9.559, 3.004], [8.461, 11.304, 7.059], [10.217, 3.344, 8.311], [5.425, 0.888, 1.958], [6.852, 9.452, 6.892], [4.542, 6.616, 4.402], [3.99, 12.52, 0.99], [11.301, 7.725, 0.365], [11.813, 12.418, 6.335], [8.341, 10.155, 11.069], [2.555, 5.667, 7.118], [5.851, 8.096, 12.287], [11.145, 13.433, 0.912], [8.707, 1.663, 0.661], [11.33, 10.578, 13.138], [10.027, 7.333, 11.625], [14.017, 11.371, 8.781], [1.981, 13.268, 3.584], [2.351, 3.522, 12.756], [9.226, 14.081, 3.897], [7.028, 10.62, 0.014], [1.791, 2.311, 1.921], [1.123, 6.191, 3.562], [13.541, 7.987, 10.694], [12.672, 4.465, 2.114], [0.685, 14.096, 6.479], [11.959, 1.375, 10.886], [4.316, 7.094, 0.695], [12.854, 9.107, 5.947], [0.247, 4.512, 9.932], [8.095, 6.913, 0.076], [9.022, 13.555, 12.668], [2.43, 7.756, 11.56], [5.847, 3.963, 0.065], [13.006, 10.096, 2.698], [1.276, 2.803, 6.779], [10.82, 12.508, 9.93], [1.405, 1.085, 10.161], [2.926, 11.247, 6.627], [11.037, 7.069, 8.262], [4.335, 1.239, 8.159], [12.222, 6.01, 4.873], [12.323, 4.344, 13.328]], "Te": [[7.965, 4.502, 9.108], [12.395, 1.616, 5.459], [6.707, 4.344, 6.587], [13.392, 3.23, 7.846], [6.432, 11.359, 3.93], [8.784, 5.548, 5.32], [5.374, 9.818, 8.902], [5.53, 13.573, 5.244], [2.465, 11.849, 10.571], [5.05, 5.675, 9.753], [0.406, 14.218, 13.551], [10.502, 10.702, 2.536], [8.948, 3.175, 11.953], [13.666, 13.749, 1.44], [10.266, 3.135, 4.413], [7.654, 12.498, 1.655], [4.689, 0.386, 12.433], [0.932, 11.5, 12.804], [7.944, 1.568, 5.063], [5.763, 1.696, 10.248], [9.141, 8.512, 3.636], [2.029, 8.825, 6.815], [3.871, 2.371, 3.373], [5.0, 12.279, 11.633], [0.586, 8.263, 14.457], [6.97, 13.161, 7.745]]}}, "run_times": ["melt and quench on a learned NEP in LAMMPS, and an anneal on PET-MAD-S 1.6, 6 runs (97 to 103 atoms): 964 to 1,048 s each on 4 vCPUs (AMD EPYC).", "r²SCAN+rVV10 relaxation in VASP, 6 runs (97 to 103 atoms): 1,009 to 3,220 s each on 16 vCPUs (AMD EPYC).", "r²SCAN response to a field in VASP, 2 runs (97 to 103 atoms): 2,682 to 3,964 s each on 16 vCPUs (AMD EPYC).", "r²SCAN+rVV10 force constants in VASP, 2 runs (97 to 103 atoms): 658 to 696 s each on 16 vCPUs (AMD EPYC).", "r²SCAN+rVV10 elastic constants in VASP, 6 runs (97 to 103 atoms): 920 to 1,542 s each on 16 vCPUs (AMD EPYC, Intel Xeon).", "HSE06 levels in VASP, 4 runs (97 to 103 atoms): 161 to 224 s each on 16 vCPUs (AMD EPYC, Intel Xeon).", "r²SCAN optical spectrum in VASP, 4 runs (97 to 103 atoms): 492 to 1,169 s each on 16 vCPUs (AMD EPYC).", "r²SCAN response to a field in VASP, with no result, 2 runs: 104 to 169 s each on 16 vCPUs (AMD EPYC)."]}